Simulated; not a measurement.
{"formula": "CsSb2F7", "space_group": "C2/c", "property": "elastic stiffness", "method": {"name": "r²SCAN, from the stresses under strains of about 1% with the atoms relaxed, at 0 K", "program": "dft", "known_error": "In our tests of r²SCAN on semiconductors and insulators without moments, the bulk modulus was typically 6% from the measured one (167 crystals), and the shear modulus 4%, mostly too high (57)."}, "notes": ["The constants are the independent ones, in Voigt's notation, with x along a and y in the plane of a and b.", "The first three moduli are a polycrystal's, as Hill's means of Reuss's and Voigt's bounds, and they give the sound speeds and the Debye temperature. The hydrostatic bulk modulus is a single crystal's, in the limit of zero pressure. The minimum conductivity is Cahill's estimate of what vibrations alone would carry in the same solid fully disordered, at high temperature, and isn't the crystal's.", "An elastically stable crystal can still have unstable vibrations.", "The values leave out spin–orbit coupling.", "The remaining notes are on the crystal's structure and ground state.", "The gap of a halide in r²SCAN is typically 25 to 35% too narrow, by our tests."], "caution": "Some of these results are doubtful; see the notes after them.", "values": {"bulk_modulus_GPa": 14.7, "shear_modulus_GPa": 6.3, "young_modulus_GPa": 16.6, "poisson_ratio": 0.31, "elastically_stable": true, "elastic_constants_GPa": {"C11": 38.0, "C12": 11.3, "C13": 15.6, "C22": 11.5, "C23": 12.7, "C33": 33.4, "C44": 9.0, "C55": 15.7, "C66": 5.7, "C15": -9.8, "C25": -0.6, "C35": -12.8, "C46": 3.1}, "density_g_per_cm3": 4.5, "hydrostatic_bulk_modulus_GPa": 11.4, "bulk_modulus_bounds_GPa": [11.4, 18.0], "shear_modulus_bounds_GPa": [3.7, 9.0], "universal_anisotropy_index": 7.6, "bulk_over_shear_modulus": 2.32, "young_moduli_along_x_y_z_GPa": [19.9, 3.4, 9.2], "linear_compressibilities_along_x_y_z_per_TPa": [1.12, 92.4, -5.96], "longitudinal_sound_speed_km_per_s": 2.27, "transverse_sound_speed_km_per_s": 1.19, "mean_sound_speed_km_per_s": 1.33, "debye_temperature_K": 149, "minimum_lattice_thermal_conductivity_W_per_m_K": 0.37}, "structure": {"cell": {"a": 19.683, "b": 5.411, "c": 7.11, "beta": 83.63}, "sites": [["Cs", "4e", 0, 0.7829, 0.25], ["Sb", "8f", 0.1656, 0.256, 0.2357], ["F", "4c", 0.25, 0.25, 0], ["F", "8f", 0.07, 0.3117, 0.3514], ["F", "8f", 0.1182, 0.1253, 1.0313], ["F", "8f", 0.1606, 0.4064, 0.6473]], "relaxed_in": "r²SCAN", "starting_structure": "a calculated one from the Materials Project"}, "ground_state": {"method": "r²SCAN", "program": "dft", "energy_above_hull_meV_per_atom": 20, "magnetic_order": "none"}, "notes_on_the_results": {"notes": ["The crystal is so anisotropic that its polycrystal's moduli are only a rough guide.", "The remaining notes are on the crystal's structure and ground state.", "The crystal's relaxation moved far from the starting structure.", "The crystal lies 20 meV per atom above another structure of this formula, a measured one (COD 4343796) in space group C2/c too but with its atoms arranged differently."]}, "run_times": {"this_property": ["r²SCAN relaxation in a fixed cell for the elastic constants, 9 runs (20 atoms, 48 k-points): from 7 s (1 step) to 25 s (7 steps) on 16 vCPUs (AMD EPYC), summing to 3.0 min."]}}